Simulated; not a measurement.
{"material": "amorphous SiO₂/largely crystalline HfO₂ with an oxide layer of 50% Sn and 50% Ti, at 10.9×10¹⁴ cations/cm²", "family": "thinner and thicker dipole layers between amorphous silica and largely crystalline hafnia", "design": {"dopant": "Ti", "codopant": "Sn", "share": 50, "cations": 12}, "added_cations_1e14_per_cm2": {"Sn": 5.44, "Ti": 5.44}, "method": "Learned potentials made this structure. NEP89 quenched the two films, and PET-MAD relaxed them, and then, with every mass set to 25 u, melted the middle of the stack at 5000 K, held it at 3200 K for 4.5 ps, cooled it to 1400 K in 9 ps and then to 100 K, and relaxed it. r²SCAN at 500 eV (PAW, Γ point, dipole correction) then relaxed it for up to 12 steps, towards 0.12 eV/Å. Atoms tagged 0 stayed where the potentials put them, and those tagged 2 moved as one body. The undoped stacks' and crystalline oxides' values were calculated beforehand in the DFT code, with the same PAW files. A threshold shift is the vacuum step of a blank, which is the same stack with a layer of HfO₂, less this stack's. The blank's layer has as many cations as this one. What HSE06 adds to the blank is taken from a blank with eight. No cell was tested for whether bonds still join the silica to the hafnia.", "check_against_measurements": "At this dose the method failed its check. With La, Al and Y, mean shifts from the blank were 0.37 V off, where predicting no shift gives 0.29, though the three came out in the measured order. From the stack with no layer, which wasn't the check's zero, they were 0.20 V off. The measured values were interpolated or scaled from other doses, and the other elements and quantities are unchecked at this one. No measured shift was compared for Sn. Measured with Ti alone, in other stacks: about +0.25 V for 1 nm of its oxide (Maeng et al., Applied Physics Letters 96, 082905, 2010).", "limits": "There is no silicon channel, gate metal or fixed charge, and the layer was put at the interface by hand. The potentials have no explicit long-range electrostatics. PET-MAD's energies favour large dipoles more than r²SCAN's do, so it probably exaggerates differences between layers. The slab's free faces can set its gap. The melt's height is fixed by an assumed volume for each oxide, which the added thickness mostly repeats.", "note": "This is one small glass. Its step scatters from glass to glass by 0.6 to 1.2 V, depending on the layer, so only the mean of many is a prediction. A state's shares are as the DFT code divides it among the atoms, and another division would give other shares.", "zero_of_the_shifts": "The blank only adds HfO₂ to HfO₂, which should shift nothing, yet its vacuum step lies 0.41 ± 0.05 V from that of the stack with no layer, for an unknown cause. So the zero of these shifts is unsure by about that much, and those from the blank were mostly more negative than the measured ones. This layer's mean shift is negative from the blank and positive from the stack with no layer, so the calculation doesn't show which way it moves a threshold.", "threshold_shift_of_all_cells_V": {"mean": -0.137, "standard_error": 0.065, "cells": 120, "mean_from_the_stack_with_no_layer": 0.294}, "r2SCAN": {"vacuum_step_hafnia_less_silica_eV": -1.785, "slab_gap_eV": 3.325, "highest_filled_state_shares": {"O": 0.95, "Si": 0.0, "Hf": 0.04, "Ti": 0.0, "Sn": 0.0}, "lowest_empty_state_shares": {"O": 0.47, "Si": 0.01, "Hf": 0.03, "Ti": 0.23, "Sn": 0.26}, "threshold_shift_V": -0.085, "largest_force_left_eV_per_angstrom": 0.163, "dopants": {"Sn": {"effective_coordination_number": 5.02, "oxygen_bond_angstrom": 2.019, "share_of_its_oxygens_on_Si": 0.11, "share_of_its_oxygens_on_Hf": 0.56}, "Ti": {"effective_coordination_number": 4.44, "oxygen_bond_angstrom": 1.884, "share_of_its_oxygens_on_Si": 0.12, "share_of_its_oxygens_on_Hf": 0.46}}, "Si_O_Si_bridges": 46, "oxygens_on_one_Si": 5, "O_O_bonds": 0}, "structure_from_the_learned_potentials": {"cell_angstrom": [10.5, 10.5, 30.0], "elements": "O Si Si O Si Si O O O O O O O O Si Si O Si O O Si O Si O O O O O O O O O Si Si Si Si O Si O O O O O O O O O Si Si Si O O Si O Si Si Si O O Si O Si O O O O O O O O Si O O O O Hf O Hf Hf O O Hf O O Hf O O O O O O O O O Hf O O O O Hf Hf O Hf Hf Hf O O Hf O Hf O O Hf Hf Hf O Hf O Hf Hf O Hf O O O O O O O O O O O O Hf O O Hf O O Hf Hf O O O O O O O O O O O O O Ti Sn Sn O O O Ti O O Sn O Ti O Sn Sn O Ti O O O Ti Ti Sn O O", "tags": "001111010100100111101010100001111000001110011111100001000101111000001001212112212111211222221112121212211222212222211212111111122121111222211212111111111111111111111111111111111111", "positions_angstrom": [[3.792, 8.636, 7.469], [7.759, 6.128, 5.736], [9.67, 1.08, 9.2], [5.365, 9.892, 12.094], [10.487, 8.714, 8.726], [2.294, 9.217, 10.745], [2.529, 9.743, 5.54], [4.18, 5.24, 9.754], [0.84, 8.974, 7.343], [9.62, 7.348, 8.813], [9.82, 1.981, 7.871], [0.315, 0.647, 5.851], [1.127, 8.525, 9.867], [5.934, 2.507, 5.445], [5.158, 8.145, 8.21], [5.443, 0.956, 11.718], [7.864, 3.913, 11.582], [3.181, 1.048, 8.87], [6.046, 0.937, 10.213], [5.305, 6.587, 7.828], [0.56, 0.716, 11.794], [7.894, 6.068, 7.347], [4.085, 4.909, 11.402], [7.062, 10.428, 5.399], [6.561, 3.247, 9.282], [6.581, 5.103, 5.287], [7.075, 1.338, 7.597], [5.059, 8.904, 5.162], [7.426, 7.683, 5.327], [5.386, 8.374, 9.79], [3.41, 8.231, 11.367], [8.641, 2.01, 10.03], [7.98, 3.505, 10.04], [0.003, 4.905, 5.874], [1.467, 10.311, 6.624], [2.9, 5.617, 5.669], [6.392, 8.9, 7.467], [5.436, 4.038, 5.753], [2.75, 4.018, 11.591], [5.388, 4.065, 11.847], [5.921, 7.424, 12.27], [0.161, 3.307, 5.721], [8.515, 2.015, 5.548], [7.827, 10.248, 17.179], [1.53, 9.93, 11.978], [0.44, 0.939, 10.181], [2.74, 2.302, 9.771], [6.746, 3.509, 12.676], [6.073, 1.754, 8.812], [7.073, 1.446, 5.979], [10.377, 5.223, 7.473], [4.625, 1.343, 8.177], [3.629, 8.592, 5.833], [8.786, 4.771, 9.434], [6.535, 8.962, 5.828], [9.963, 1.967, 6.251], [4.356, 5.309, 8.092], [1.418, 2.002, 12.253], [9.2, 5.596, 5.153], [2.71, 2.446, 11.392], [3.169, 10.237, 9.818], [5.033, 8.464, 11.382], [9.436, 9.984, 8.86], [1.372, 5.433, 5.201], [4.016, 4.548, 5.082], [2.956, 5.472, 7.294], [5.168, 4.098, 7.368], [2.117, 0.875, 7.698], [9.643, 0.555, 12.48], [3.246, 7.139, 5.261], [9.157, 5.873, 8.326], [6.404, 1.858, 12.691], [4.257, 7.496, 24.918], [5.839, 6.72, 19.207], [0.76, 10.31, 24.874], [2.656, 0.38, 20.869], [0.7, 1.248, 20.861], [0.759, 3.69, 23.384], [4.26, 8.942, 23.396], [0.76, 9.215, 21.05], [6.011, 5.105, 22.902], [2.375, 5.46, 20.791], [3.994, 7.569, 17.444], [6.286, 1.455, 19.094], [4.258, 3.689, 23.386], [5.656, 9.738, 16.065], [1.827, 4.512, 18.96], [6.011, 10.355, 22.912], [0.758, 5.056, 24.859], [7.756, 10.31, 24.873], [7.761, 5.057, 24.859], [2.509, 5.104, 22.903], [7.83, 3.974, 21.323], [7.816, 1.259, 21.136], [9.524, 0.047, 20.777], [7.756, 2.252, 24.914], [7.752, 9.185, 21.234], [7.756, 7.497, 24.917], [7.882, 7.197, 14.574], [6.008, 6.352, 24.489], [7.658, 7.917, 19.415], [4.257, 2.25, 24.917], [0.759, 8.944, 23.399], [9.858, 0.141, 17.366], [7.865, 2.718, 19.733], [2.509, 2.575, 23.101], [9.509, 7.829, 23.107], [7.759, 8.943, 23.397], [9.507, 10.356, 22.917], [5.892, 5.375, 20.814], [6.008, 7.829, 23.106], [2.508, 10.356, 22.914], [9.508, 6.35, 24.489], [9.507, 1.108, 24.498], [2.508, 6.352, 24.489], [7.655, 6.476, 20.923], [9.473, 5.403, 20.768], [0.759, 2.252, 24.913], [6.097, 0.089, 20.821], [6.008, 1.104, 24.495], [2.424, 7.053, 19.311], [0.528, 7.984, 19.306], [4.286, 4.941, 17.997], [9.399, 6.775, 19.179], [0.803, 3.974, 21.238], [6.235, 3.944, 19.401], [4.494, 1.371, 20.91], [9.508, 2.577, 23.103], [4.263, 10.308, 24.87], [6.63, 4.696, 13.912], [4.26, 5.056, 24.859], [0.838, 6.805, 17.169], [9.284, 9.267, 19.187], [2.979, 8.097, 14.3], [4.238, 8.084, 19.623], [9.509, 5.104, 22.901], [6.007, 2.576, 23.102], [7.757, 3.691, 23.384], [2.509, 7.83, 23.106], [4.14, 4.033, 21.045], [4.513, 2.796, 19.299], [2.508, 1.107, 24.496], [2.618, 1.973, 19.485], [0.759, 7.496, 24.918], [4.188, 6.582, 21.061], [0.957, 1.675, 17.65], [8.221, 2.926, 13.87], [2.84, 5.515, 15.501], [3.738, 5.958, 12.613], [2.848, 10.298, 16.187], [9.918, 0.998, 15.602], [0.991, 9.614, 18.027], [9.491, 3.923, 19.304], [7.142, 7.601, 17.359], [9.321, 1.351, 19.046], [5.696, 6.304, 17.255], [8.684, 1.005, 14.113], [2.552, 5.789, 17.484], [0.654, 6.541, 20.988], [7.292, 2.28, 16.41], [9.497, 8.592, 16.171], [7.679, 8.795, 15.848], [4.254, 9.303, 21.314], [3.151, 9.893, 19.169], [0.718, 2.783, 19.425], [0.65, 6.628, 14.25], [2.507, 6.408, 13.995], [3.976, 1.593, 11.916], [4.008, 8.73, 15.802], [6.125, 0.853, 17.131], [9.392, 5.124, 15.873], [2.456, 0.525, 17.738], [7.605, 9.926, 14.396], [4.267, 1.61, 17.566], [6.655, 4.978, 16.731], [6.372, 6.618, 13.867], [10.128, 6.775, 15.709], [7.843, 3.975, 15.544], [5.966, 9.26, 19.312], [5.364, 7.069, 15.331]]}, "structure_after_r2SCAN": {"cell_angstrom": [10.5, 10.5, 30.0], "elements": "O Si Si O Si Si O O O O O O O O Si Si O Si O O Si O Si O O O O O O O O O Si Si Si Si O Si O O O O O O O O O Si Si Si O O Si O Si Si Si O O Si O Si O O O O O O O O Si O O O O Hf O Hf Hf O O Hf O O Hf O O O O O O O O O Hf O O O O Hf Hf O Hf Hf Hf O O Hf O Hf O O Hf Hf Hf O Hf O Hf Hf O Hf O O O O O O O O O O O O Hf O O Hf O O Hf Hf O O O O O O O O O O O O O Ti Sn Sn O O O Ti O O Sn O Ti O Sn Sn O Ti O O O Ti Ti Sn O O", "tags": "001111010100100111101010100001111000001110011111100001000101111000001001212112212111211222221112121212211222212222211212111111122121111222211212111111111111111111111111111111111111", "positions_angstrom": [[3.792, 8.636, 7.469], [7.759, 6.128, 5.736], [9.672, 1.079, 9.19], [5.299, 9.903, 12.095], [10.477, 8.717, 8.716], [2.282, 9.248, 10.713], [2.529, 9.743, 5.54], [4.18, 5.242, 9.745], [0.84, 8.974, 7.343], [9.621, 7.347, 8.811], [9.82, 1.981, 7.871], [0.315, 0.647, 5.851], [1.114, 8.538, 9.862], [5.934, 2.507, 5.445], [5.158, 8.145, 8.21], [5.421, 0.957, 11.682], [7.879, 3.893, 11.61], [3.178, 1.075, 8.86], [6.044, 0.896, 10.192], [5.305, 6.587, 7.828], [0.575, 0.75, 11.719], [7.894, 6.068, 7.347], [4.073, 4.947, 11.384], [7.062, 10.428, 5.399], [6.552, 3.232, 9.319], [6.581, 5.103, 5.287], [7.075, 1.338, 7.597], [5.059, 8.904, 5.162], [7.426, 7.683, 5.327], [5.393, 8.412, 9.774], [3.392, 8.242, 11.307], [8.653, 2.011, 10.033], [7.985, 3.501, 10.053], [0.003, 4.905, 5.874], [1.467, 10.311, 6.624], [2.9, 5.617, 5.669], [6.392, 8.9, 7.467], [5.436, 4.038, 5.753], [2.753, 4.045, 11.609], [5.366, 4.101, 11.868], [5.962, 7.448, 12.175], [0.161, 3.307, 5.721], [8.515, 2.015, 5.548], [7.687, 10.615, 16.847], [1.524, 9.96, 11.952], [0.493, 0.964, 10.106], [2.763, 2.348, 9.753], [6.721, 3.576, 12.696], [6.074, 1.746, 8.807], [7.073, 1.446, 5.979], [10.377, 5.223, 7.473], [4.625, 1.343, 8.177], [3.629, 8.592, 5.833], [8.772, 4.777, 9.443], [6.535, 8.962, 5.828], [9.963, 1.967, 6.251], [4.356, 5.309, 8.092], [1.406, 2.035, 12.212], [9.2, 5.596, 5.153], [2.712, 2.482, 11.372], [3.17, 10.274, 9.819], [5.013, 8.486, 11.346], [9.429, 9.986, 8.867], [1.372, 5.433, 5.201], [4.016, 4.548, 5.082], [2.956, 5.472, 7.294], [5.168, 4.098, 7.368], [2.117, 0.875, 7.698], [9.609, 0.607, 12.297], [3.246, 7.139, 5.261], [9.157, 5.873, 8.326], [6.415, 1.868, 12.619], [4.086, 7.782, 24.614], [5.699, 7.009, 18.935], [0.589, 10.596, 24.569], [2.399, 0.583, 20.562], [0.515, 1.564, 20.593], [0.588, 3.977, 23.079], [4.089, 9.228, 23.092], [0.667, 9.533, 20.731], [5.84, 5.392, 22.597], [2.212, 5.759, 20.497], [3.87, 7.959, 17.128], [6.049, 1.675, 18.904], [4.088, 3.976, 23.081], [5.539, 10.185, 15.717], [1.735, 4.781, 18.651], [5.84, 10.642, 22.607], [0.588, 5.342, 24.554], [7.586, 10.596, 24.568], [7.59, 5.343, 24.554], [2.338, 5.39, 22.598], [7.673, 4.235, 20.967], [7.66, 1.547, 20.782], [9.36, 0.351, 20.478], [7.586, 2.538, 24.61], [7.59, 9.468, 20.944], [7.586, 7.783, 24.612], [8.02, 7.314, 14.514], [5.837, 6.638, 24.184], [7.501, 8.198, 19.178], [4.086, 2.536, 24.612], [0.588, 9.23, 23.094], [9.735, 0.43, 17.077], [7.683, 2.996, 19.306], [2.339, 2.862, 22.796], [9.338, 8.115, 22.802], [7.588, 9.229, 23.092], [9.337, 10.642, 22.612], [5.728, 5.64, 20.51], [5.837, 8.115, 22.801], [2.337, 10.643, 22.609], [9.337, 6.637, 24.184], [9.336, 1.395, 24.193], [2.338, 6.638, 24.184], [7.488, 6.748, 20.662], [9.292, 5.666, 20.455], [0.588, 2.538, 24.608], [5.93, 0.356, 20.552], [5.837, 1.391, 24.19], [2.276, 7.351, 18.999], [0.344, 8.234, 18.95], [4.164, 5.387, 17.621], [9.203, 7.034, 18.867], [0.631, 4.273, 20.919], [5.984, 4.189, 19.126], [4.276, 1.603, 20.698], [9.337, 2.863, 22.798], [4.092, 10.594, 24.566], [6.642, 4.875, 13.842], [4.089, 5.342, 24.554], [0.664, 7.148, 16.927], [9.134, 9.546, 18.896], [2.926, 8.335, 14.046], [4.088, 8.379, 19.32], [9.339, 5.39, 22.596], [5.836, 2.863, 22.797], [7.587, 3.977, 23.079], [2.338, 8.116, 22.802], [3.946, 4.302, 20.782], [4.318, 2.964, 19.163], [2.338, 1.393, 24.191], [2.416, 2.198, 19.189], [0.588, 7.782, 24.613], [4.02, 6.843, 20.746], [0.81, 1.981, 17.324], [7.928, 2.958, 13.993], [2.692, 5.789, 15.253], [3.7, 6.061, 12.512], [2.697, 10.607, 15.859], [9.738, 1.248, 15.297], [0.87, 9.94, 17.766], [9.344, 4.211, 18.959], [6.982, 7.972, 17.138], [9.211, 1.622, 18.759], [5.507, 6.619, 16.995], [8.511, 1.045, 13.814], [2.378, 6.133, 17.204], [0.477, 6.834, 20.638], [7.277, 2.806, 16.905], [9.381, 8.905, 16.017], [7.568, 9.042, 15.676], [4.07, 9.55, 21.014], [3.054, 10.199, 18.844], [0.556, 3.076, 19.113], [0.524, 6.922, 14.02], [2.399, 6.665, 13.751], [3.974, 1.625, 11.906], [3.93, 9.104, 15.492], [5.987, 1.186, 16.942], [9.445, 5.285, 15.704], [2.309, 0.817, 17.426], [7.509, 9.92, 14.044], [4.131, 1.941, 17.29], [6.607, 5.398, 16.461], [6.459, 6.768, 13.797], [9.928, 7.04, 15.408], [7.851, 4.187, 15.575], [5.818, 9.547, 19.029], [5.384, 7.478, 15.083]]}, "run_times": ["melt and quench of 2 cells with the learned potential PET-MAD, 64 runs (180 atoms): 2,502 to 6,397 s each on 4 vCPUs (AMD EPYC, Intel Xeon).", "r²SCAN relaxation, 127 runs (180 atoms): 124 to 801 s each on 16 vCPUs (AMD EPYC, Intel Xeon).", "HSE06 single point, 4 runs (180 atoms): 538 to 1,555 s each on 16 vCPUs (AMD EPYC, Intel Xeon)."]}